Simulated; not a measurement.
{"formula": "Tl5Cd2Cl12", "space_group": "C2/m", "property": "band gap", "method": {"name": "HSE06, without phonons or spin–orbit coupling", "program": "dft", "known_error": "In our tests HSE06 and r²SCAN disagreed on which magnets are half-metals, as on Co₂MnSi and Co₂FeSi, and we have no test of one spin's gap against measurement."}, "notes": ["HSE06 exaggerates a metal's splitting of the spins, and can make a half-metal of one that really has no such gap, or no moments.", "The calculation keeps the crystal's symmetry, so it could miss a gap that needs orbitals or charges to order, or atoms to pair.", "The remaining notes are on the crystal's structure and ground state.", "Without a U, r²SCAN+rVV10 can turn an insulating oxide or halide with moments into a metal.", "r²SCAN+rVV10 can give a metal moments that are too large, or that the real one lacks, and can choose the wrong order."], "caution": "The crystal's structure or ground state is in some doubt; see the notes after the results.", "structure": {"cell": {"a": 16.554, "b": 7.805, "c": 8.786, "beta": 111.2}, "sites": [["Tl", "2a", 0, 0, 0], ["Tl", "4i", 0.2864, 0, 0.0994], ["Tl", "4i", 0.3144, 0, 0.6485], ["Cd", "4h", 0, 0.2589, 0.5], ["Cl", "4i", 0.0107, 0, 0.7019], ["Cl", "4i", 0.4923, 0, 0.2868], ["Cl", "8j", 0.1193, 0.2296, 0.0852], ["Cl", "8j", 0.168, 0.2584, 0.5989]], "relaxed_in": "r²SCAN+rVV10", "starting_structure": "a calculated one from the Alexandria database"}, "values": {"band_gap_eV": 0.0, "gap_of_one_spin_eV": 2.23, "sizes_of_the_largest_moments_within_atomic_spheres_μB": {"Tl": 0.16}}, "ground_state": {"method": "r²SCAN+rVV10", "program": "dft", "energy_above_hull_meV_per_atom": 64, "band_gap_eV": 0.0, "band_gap_with_spin_orbit_eV": 0.0, "magnetic_order": "ferromagnetic", "kind_of_order_is_decided_in_this_method": false}, "notes_on_the_results": {"notes": ["It is a half-metal in HSE06: the majority spin has a gap of 2.23 eV, with the Fermi level about 0.3 eV above the gap's lower edge.", "In r²SCAN+rVV10 it isn't a half-metal.", "The remaining notes are on the crystal's structure and ground state.", "The magnetic order is undecided, since the lowest states are too close to rank with confidence.", "By the formula's charges, its Tl has a partly filled s shell, so in the real crystal those ions may split into two valences, and have no moments. In our tests the lowest forms of BaBiO₃, SrBiO₃ and BiO₂ had two Bi sites and no moments."]}, "run_times": {"this_property": ["HSE06 single point with band energies (19 atoms, 36 k-points, bands at 9 k-points, spin-polarised): 1.7 min on 32 vCPUs (Intel Xeon)."]}}